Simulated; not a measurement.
{"formula": "ScZnAl2", "space_group": "Cmcm", "property": "orbital make-up of the electronic states", "method": {"name": "r²SCAN, with Löwdin's projections of the states", "program": "our DFT code", "known_error": "In our tests on 61 crystals, our DFT code and VASP agreed within 0.05 eV on a centre and 1 point on a share nine times in ten, but another choice of orbitals often changes a share by 10 to 60% of itself, and typically moves a centre by 0.1 eV, or by 0.3 for an early metal's d and 0.7 for a metal's p."}, "notes": ["Our DFT code projects the states on free atoms' orbitals, made orthogonal by Löwdin's method, and our own script averages over energy, so counts and shares are approximate.", "A shell's centre is the mean energy of the middle 80% of its filled states, over all its element's atoms, and its marks are the means around their 10% and 90% points. Its count includes its share of the bonds, so a formally empty shell has one too.", "In our tests against measurement (in arXiv:1505.05245 and arXiv:2007.11150), r²SCAN put the d states of Zn and Cd 1.6 to 3.2 eV too high.", "Energies are from the Fermi level, and states are counted down to −17 eV. A shell may have gaps between its marks, so its centre is a mean and needn't be a level. Weight in a distant band can pull a mark far out, and the centre too.", "Densities of states are of both spins, and are converged to about 5%, except beside narrow peaks and in dips. Those at the Fermi level are averaged over about 0.1 eV, so beside a steep edge they take in its tail.", "The rest of the states lies in shells that aren't named, such as most elements' outer s, or in no orbital, as between the atoms. Most metals' empty p shells aren't projected on, so their neighbours' counts and shares take in part of that weight.", "The d shell of Sc is wide enough to take in part of the neighbours' states, so its weight in the filled states and at the Fermi level can be too high."], "caution": "The crystal's structure or ground state is in some doubt; see the notes after the results.", "structure": {"cell": {"a": 5.858, "b": 9.917, "c": 4.632}, "sites": [["Sc", "4c", 0, 0.1652, 0.25], ["Zn", "4c", 0, 0.6647, 0.25], ["Al", "8g", 0.2341, 0.4205, 0.25]], "relaxed_in": "r²SCAN", "starting_structure": "a calculated one from the Open Quantum Materials Database"}, "values": {"filled_shells": {"Sc 3d": {"electrons_per_atom": 2.2, "centre_eV": -1.86, "lower_mark_eV": -5.1, "upper_mark_eV": -0.3}, "Zn 3d": {"electrons_per_atom": 9.9, "centre_eV": -7.56, "lower_mark_eV": -7.8, "upper_mark_eV": -7.3}, "Al 3p": {"electrons_per_atom": 2.5, "centre_eV": -3.35, "lower_mark_eV": -7.4, "upper_mark_eV": -0.8}}, "states_at_the_fermi_level_per_eV_per_atom": 0.28, "mean_states_per_eV_per_atom_in_ranges_from_the_fermi_level": {"−1.5 to 0 eV": 0.47, "−0.3 to 0 eV": 0.34, "0 to 0.3 eV": 0.31, "0 to 1.5 eV": 0.4}, "shares_at_the_fermi_level_percent": {"Sc 3d": 47, "Al 3p": 34, "Zn 3d": 1, "the rest": 18}, "states_at_the_fermi_level_per_eV_per_atom_of_its_element": {"Sc 3d": 0.52, "Zn 3d": 0.011, "Al 3p": 0.19}}, "ground_state": {"method": "r²SCAN", "program": "our DFT code", "energy_above_hull_meV_per_atom": 49, "magnetic_order": "none"}, "notes_on_the_results": {"notes": ["Within 1.5 eV of the Fermi level the density of states, per eV and atom and averaged over about 0.1 eV, is highest (0.62) at the upper end of that range. Within 1.5 eV of the Fermi level it is lowest (0.28) at the Fermi level.", "The remaining notes are on the crystal's structure and ground state.", "Another structure of this formula, one from Alexandria in space group P4/mmm, lies 46 meV per atom below the crystal."]}, "run_times": {"this_property": ["Our DFT code, r²SCAN single point with density of states (8 atoms, 392 k-points, 2,366-point k-mesh for the density of states): 30 s on 16 vCPUs (Intel Xeon)."]}}